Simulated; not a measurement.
{"formula": "C16H4F10N4", "space_group": "P-1", "property": "Bader charges", "method": {"name": "r²SCAN+rVV10, with Bader's analysis of the density", "program": "our DFT code", "known_error": "In our tests on over 100 crystals, our DFT code's and VASP's mean charges of an element differed by 0.01 e in the median, and by about 0.3 e at most, in perchlorates, where our DFT code's match a calculation with all the electrons."}, "notes": ["Sites are numbered by element in the order of the structure's list, and are given only where an element's atoms differ by 0.05 e or more.", "A Bader charge is not an oxidation state: in a salt it's usually smaller, and in an alloy it also counts how the atoms share the space.", "Our own script averages the atoms' charges, and gives any maximum of the density on a bond between two like atoms of a non-metal or metalloid to those atoms.", "The remaining notes are on the crystal's structure and ground state.", "In a crystal of molecules, the gap in r²SCAN+rVV10 was typically 35 to 45% narrower than by G₀W₀ in our tests."], "values": {"mean_charges_e": {"C": 0.69, "H": 0.13, "N": -1.23, "F": -0.67}, "charges_of_unlike_sites_e": {"C1": 1.21, "C2": 1.96, "C3": 0.57, "C4": 1.26, "C5": 0.58, "C6": -0.02, "C7": -0.01, "C8": 0.0}, "mean_basin_volumes_Å3": {"C": 7.6, "H": 5.8, "N": 15.5, "F": 14.3}}, "structure": {"cell": {"a": 4.786, "b": 7.011, "c": 10.519, "alpha": 86.58, "beta": 83.93, "gamma": 89.34}, "sites": [["C", "2i", 0.0308, 0.3823, 0.2893], ["C", "2i", 0.1518, 0.2062, 0.0838], ["C", "2i", 0.2489, 0.7018, 0.5291], ["C", "2i", 0.2618, 0.3246, 0.1876], ["C", "2i", 0.2956, 0.3972, 0.6483], ["C", "2i", 0.342, 0.8303, 0.4223], ["C", "2i", 0.3873, 0.5245, 0.5438], ["C", "2i", 0.4372, 0.2174, 0.6628], ["H", "2i", 0.231, 0.9652, 0.411], ["H", "2i", 0.3653, 0.1223, 0.7442], ["N", "2i", 0.0347, 0.7481, 0.6152], ["N", "2i", 0.0818, 0.4466, 0.7332], ["F", "2i", 0.062, 0.7044, 0.9654], ["F", "2i", 0.0645, 0.035, 0.1356], ["F", "2i", 0.3564, 0.1792, 0.9904], ["F", "2i", 0.3908, 0.4793, 0.1283], ["F", "2i", 0.4591, 0.2141, 0.2417]], "relaxed_in": "r²SCAN+rVV10", "starting_structure": "a measured one from the Crystallography Open Database"}, "ground_state": {"method": "r²SCAN+rVV10", "program": "our DFT code", "energy_above_hull_meV_per_atom": 212, "magnetic_order": "none"}, "run_times": {"this_property": ["Our DFT code, r²SCAN+rVV10 single point with Bader charges (34 atoms, 120 k-points): 29 s on 16 vCPUs (AMD EPYC)."]}}